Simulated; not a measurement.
{"formula": "Ba(BF4)2", "space_group": "R-3m", "property": "relaxed structure and formation energy", "method": {"name": "r²SCAN", "program": "dft", "known_error": "On oxides and halides in our tests, it missed measured formation enthalpies by 0.07 eV per atom and volumes by 1% on average. Its competing phases and elements may have used one too. Put on one zero, their energies agreed within 0.13 meV per atom in nine of ten, but about one magnetic run in fifty ended in another state."}, "notes": ["The hull is built from a list of measured and predicted phases of these elements, in the same method. Most of those were relaxed by a learned potential and then loosely by DFT, which in a few left the potential's cell as it was.", "A label such as F1 counts that element's sites, in the structure's order.", "The formation energy is relative to bcc Ba, α-rhombohedral B and F₂ molecules.", "The gap of a halide in r²SCAN is typically 25 to 35% too narrow, by our tests."], "structure": {"cell": {"a": 5.208, "c": 17.874}, "sites": [["Ba", "3a", 0, 0, 0], ["B", "6c", 0, 0, 0.2298], ["F", "6c", 0, 0, 0.1525], ["F", "18h", 0.1456, 0.8544, 0.2581]], "relaxed_in": "r²SCAN", "before_relaxation": {"source": "a calculated one from the Alexandria database", "space_group": "C2/m", "cell": {"a": 9.498, "b": 5.248, "c": 6.667, "beta": 115.81}, "sites": [["Ba", "2a", 0, 0, 0], ["B", "4i", 0.2203, 0, 0.6906], ["F", "4i", 0.1548, 0, 0.4577], ["F", "4i", 0.3872, 0, 0.7839], ["F", "8j", 0.1734, 0.2192, 0.7712]]}}, "values": {"formation_energy_eV_per_atom": -3.488, "energy_above_hull_meV_per_atom": 14, "cohesive_energy_eV_per_atom": 5.44, "band_gap_eV": 9.59, "gap_is_direct": false, "least_direct_gap_eV": 9.7, "density_g_per_cm3": 3.69, "volume_Å3_per_atom": 12.72, "magnetic_order": "none", "dimensions_of_bonding": 3, "is_polar": false, "nearest_neighbours_Å": {"B–F": 1.38, "Ba–F": 2.72}, "neighbours": {"Ba": "14 F (2 at 2.72 and 12 at 2.94 Å)", "B": "4 F (1 at 1.38 and 3 at 1.41 Å)", "F1": "1 B at 1.38 Å and 1 Ba at 2.72 Å", "F2": "1 B at 1.41 Å and 2 Ba at 2.94 Å"}, "lowest_mixture_of_other_formulas": [{"formula": "Ba(BF4)F", "space_group": "Pmn2_1", "share_of_atoms": 0.636, "formation_energy_eV_per_atom": -3.652, "structure_is_from": "our own calculations"}, {"formula": "BF3", "space_group": "P2_1/c", "share_of_atoms": 0.364, "formation_energy_eV_per_atom": -2.998, "structure_is_from": "the Materials Project"}], "energy_above_that_mixture_meV_per_atom": -74}, "measured": ["Measured on BaB2F8 (C2/m): volume 12.61 Å³/atom (200 K, diffraction)."], "notes_on_the_results": {"notes": ["DFT reaches this structure both by itself and after a learned potential has taken the relaxation's first steps. No distortion of lower symmetry was looked for, except any that an order of spins or orbitals brings, so the crystal may be unstable against one.", "The crystal's relaxation began in space group C2/m with 11 atoms in the primitive cell, and ended within 0.03 Å of the higher symmetry of space group R-3m.", "Through its 14 F, Ba shares edges with 6 Ba and 6 B, and corners with 2 B. Through its 4 F, B shares edges with 3 Ba, and a corner with 1 Ba.", "The crystal lies 14 meV per atom above another structure of this formula, a measured one (COD 2016138) in space group C2/m. That structure has a formation energy of −3.502 eV per atom and 12.6 Å³ per atom, and is listed with 11 atoms in its primitive cell. On its own mesh of k-points, that structure's gap is 9.2 eV in r²SCAN.", "No moments survive from a start with parallel spins.", "The band gap is indirect, from the zone-boundary point k = (0.5, 0, 0.5) to Γ. The least direct gap lies at Γ. Here k is in the reciprocal axes of the conventional cell."]}, "run_times": {"relaxation_and_ground_state": ["The learned potential PET-MAD, first guess at the structure, which DFT may not use (11 atoms): 11 s on 4 vCPUs (Intel Xeon).", "r²SCAN single point, 2 runs (11 atoms, spin-polarised): 12 s (72 k-points) and 13 s (60 k-points) on 4 vCPUs (AMD EPYC).", "r²SCAN relaxation, 2 runs (11 atoms): 12 s (45 k-points, 7 steps) and 16 s (72 k-points, 8 steps) on 4 vCPUs (AMD EPYC).", "r²SCAN relaxation (11 atoms, 288 k-points, 2 steps): 9 s on 16 vCPUs (AMD EPYC).", "r²SCAN single point with band energies, 2 runs (11 atoms, 75 k-points): 10 s (bands at 32 k-points) and 15 s (bands at 114 k-points) on 4 vCPUs (AMD EPYC).", "Together these used 8.3 vCPU-minutes."]}}